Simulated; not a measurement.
{"property": "XPS core-level shifts at a defect", "host": "crystalline InGaZnO₄, with Ga and Zn ordered in rows", "formula": "InGaZnO4", "space_group": "P2/m", "defect": "Sn on a site of In", "symbol": "Sn_In(+1)", "charge": 1, "series": ["Core-level shifts of Sn in crystalline InGaZnO₄, with Ga and Zn ordered in rows", "Core-level shifts of the host's atoms around a guest on a site of In in crystalline InGaZnO₄, with Ga and Zn ordered in rows"], "method": "Every value is calculated by DFT, and not measured, in the plane-wave PAW program VASP 6.6.1. The cell has 168 sites, on a lattice from r²SCAN in our DFT code, with one mean-value k-point, a cutoff of 410 eV, a finer grid for the density than usual and the PAW files Ga_d_GW, In_d, O, Sn_d and Zn. The start is the lowest state of this charge in an earlier search of many sites, shapes and spins, in r²SCAN and HSE06. Its relaxation is in the meta-GGA r²SCAN, as a closed shell. That state's bonds, charges and core levels are used to choose at most three atoms, within 5.5 Å of the defect. On that structure, r²SCAN, the screened hybrid HSE06 and the GGA PBEsol give each one's binding energy as the difference of two total energies (ΔSCF), without and with a whole core hole. Its electron leaves the cell, the valence electrons relax, and the atoms and the other core electrons are held. The hole has no spin, and there is no spin–orbit coupling. Such an energy holds a constant of the PAW file, so only its shift is given, from a reference in the same supercell. Our own code aligns each cell with the perfect one by its far atoms' core levels, and takes out the potential of a charged defect's images, as Kumagai and Oba's point charges (Phys. Rev. B 89, 195205) in the crystal's calculated static permittivity. Bader charges are from critic2, with the smooth valence density summed in the whole density's basins, so they can differ from all-electron ones. The warm-ups start from neutral atoms' density, which in a charged cell draws a harmless warning from VASP's mixer (BRMIX).", "definitions": "A positive shift is to a higher binding energy. It's that between two peaks of one sample, with one Fermi level, in the limit of few defects. A defect that moves the Fermi level also moves all the peaks together, which isn't counted. A charged defect's own potential is counted, with no screening by free carriers or by a nearby defect of the other sign. The initial-state part is from the Kohn–Sham core level in the ground state, and the screening part is the rest, which is negative where the electrons screen the hole better than at the reference. The final state is the one that an SCF with a closed shell reached, and there are no satellites, widths or intensities. Few atoms lie beside a dilute defect, so a shift doesn't show that its peak could be seen. A small v is a vacancy.", "lab_check": "This method missed its lab check, whose mark was a mean miss of 25%. On 36 shifts of a host's atom with one or two known bonds changed, r²SCAN's mean miss was 0.63 eV, or 56% of the measured shifts' mean size (59% in HSE06 and 52% in PBEsol). Of the 34 that were measured at 0.3 eV or more, it gave 33 the right sign and 1 almost no shift, but it gave the smaller shift of Si–H in silicon the wrong sign. All are lines of O, C, Si, Ge or As, so no metal's line was checked, and none was measured at a lone defect in a bulk crystal. They are of the same bond at a surface, at an interface or in a film, where its strain, screening and charge differ. Our shift was too large in 13 of the 14 where our defect was charged (mostly O–H), and too small in 15 of the 22 where it was neutral. On 6 shifts between two forms of a guest, mostly in heavily doped or implanted samples, r²SCAN's mean miss was 2.55 eV (89%), with every sign right. Most of that miss is from two shifts in SiO₂ between forms of opposite charge, which it made about 2.5 times too large.", "known_error": "In our tests in r²SCAN, a cell about twice as large moved 35 shifts at 16 charged defects by a mean 0.02 eV (1.5% of their mean size) and at most 0.08, and 12 shifts at 6 neutral ones by a mean 0.04 eV (6%) and at most 0.15, at a deep defect in silicon. A cutoff of 600 eV with harder PAW files for the light elements moved 20 shifts by a mean 0.01 eV (0.7%). Like atoms' core levels in the perfect cells differ by up to 0.04 eV, and mostly by under 0.01, so a shift of under 0.1 eV means little. Searching 61 defects again, with three times the random moves, found a lower state at 7 of their 183 stable charges (4%).", "lines": [{"line": "Sn 3d", "atom": "Sn1", "which": "the defect's own Sn", "neighbours_in_r²SCAN": "6 O at 2.08 to 2.13 Å", "Bader_charge_in_r²SCAN_e": 2.49, "against": "the line of Sn_Ga(+1) in the same crystal", "shift_eV": {"r²SCAN": -0.27, "HSE06": -0.3, "PBEsol": -0.28}, "agreement_between_methods": "The three methods agree on the sign. They span 0.03 eV, or 11% of their mean size.", "parts_in_r²SCAN_eV": {"initial_state": -0.24, "screening": -0.03}, "alignment_and_images_included_in_r²SCAN_eV": -0.08, "reference_sites_in_r²SCAN": [{"neighbours": "5 O at 1.97 to 2.12 Å", "Bader_charge_e": 2.44}]}, {"line": "O 1s", "atom": "O4", "which": "the O whose bonds the defect changes most, or one of several such, which is on or near a site of its own, 2.1 Å from the nearest part of the defect", "neighbours_in_r²SCAN": "1 Zn at 2.02 Å, 1 Sn at 2.08 Å and 2 In at 2.20 to 2.21 Å", "Bader_charge_in_r²SCAN_e": -1.28, "against": "the line of O on the same kind of site in the perfect crystal", "shift_eV": {"r²SCAN": 0.69, "HSE06": 0.71, "PBEsol": 0.65}, "shift_from_the_mean_line_of_all_its_sites_eV": {"r²SCAN": 0.46, "HSE06": 0.47, "PBEsol": 0.41}, "agreement_between_methods": "The three methods agree on the sign. They span 0.06 eV, or 9% of their mean size.", "parts_in_r²SCAN_eV": {"initial_state": 0.69, "screening": 0.0}, "alignment_and_images_included_in_r²SCAN_eV": 0.28, "reference_sites_in_r²SCAN": [{"share": 0.25, "neighbours": "2 Ga at 1.88 to 2.15 Å and 2 Zn at 1.97 to 1.98 Å", "Bader_charge_e": -1.3, "shift_from_the_mean_eV": 0.07}, {"share": 0.25, "neighbours": "2 Ga at 1.89 to 1.90 Å and 2 Zn at 1.99 to 2.34 Å", "Bader_charge_e": -1.3, "shift_from_the_mean_eV": 0.27}, {"is_this_atom's": true, "share": 0.25, "neighbours": "1 Zn at 1.98 Å and 3 In at 2.15 to 2.17 Å", "Bader_charge_e": -1.28, "shift_from_the_mean_eV": -0.24}, {"share": 0.25, "neighbours": "1 Ga at 1.94 Å and 3 In at 2.21 to 2.23 Å", "Bader_charge_e": -1.3, "shift_from_the_mean_eV": -0.1}]}, {"line": "In 3d", "atom": "In8", "which": "of the In at and around the defect, the one with the largest initial-state shift, which is on or near a site of its own, 3.3 Å from the nearest part of the defect", "neighbours_in_r²SCAN": "6 O at 2.15 to 2.21 Å", "Bader_charge_in_r²SCAN_e": 1.94, "against": "the line of In on the same kind of site in the perfect crystal", "shift_eV": {"r²SCAN": 0.43, "HSE06": 0.44, "PBEsol": 0.41}, "shift_from_the_mean_line_of_all_its_sites_eV": {"r²SCAN": 0.41, "HSE06": 0.42, "PBEsol": 0.39}, "agreement_between_methods": "The three methods agree on the sign. They span 0.03 eV, or 7% of their mean size.", "parts_in_r²SCAN_eV": {"initial_state": 0.43, "screening": 0.0}, "alignment_and_images_included_in_r²SCAN_eV": 0.27, "reference_sites_in_r²SCAN": [{"is_this_atom's": true, "share": 0.5, "neighbours": "6 O at 2.17 to 2.23 Å", "Bader_charge_e": 1.94, "shift_from_the_mean_eV": -0.03}, {"share": 0.5, "neighbours": "6 O at 2.15 to 2.21 Å", "Bader_charge_e": 1.94, "shift_from_the_mean_eV": 0.03}]}], "structure_in_r²SCAN": {"shape": "One Sn lies on a 6-fold site of In, with 6 O at 2.08 to 2.13 Å. The site of In that holds Sn is of kind 1 of 2, which has 6 O at 2.17 to 2.23 Å in the perfect crystal.", "largest_force_eV_per_Å": 0.02, "triplet_above_the_closed_shell_at_this_structure_and_k_point_eV": 2.58, "nearest_and_most_shifted_atoms": {"columns": "atom, x, y and z (Å from the defect's middle), Bader charge (e), and initial-state shift (eV; In 3d, O 1s, Sn 3d and Zn 2p) from its own site in the perfect crystal, or for one of the defect's own atoms from its reference", "rows": ["Sn1 0.000 0.000 0.000 +2.49 -0.24", "O2 -1.592 0.887 0.997 -1.28 +0.69", "O3 1.592 -0.887 -0.998 -1.28 +0.69", "O4 -0.028 -1.824 0.999 -1.28 +0.69", "O5 0.027 1.824 -1.000 -1.28 +0.69", "O6 1.570 0.909 1.115 -1.30 +0.63", "O7 -1.571 -0.908 -1.114 -1.30 +0.64", "In8 -1.651 2.861 -0.001 +1.94 +0.43", "In9 1.650 -2.862 0.000 +1.94 +0.43", "In10 3.323 0.013 0.009 +1.94 +0.43", "In11 1.672 2.873 0.007 +1.94 +0.42", "In12 -3.325 -0.012 -0.010 +1.94 +0.43", "In13 -1.672 -2.875 -0.008 +1.94 +0.42", "O14 0.048 0.021 3.394 -1.30 +0.28", "O15 -0.047 -0.024 -3.394 -1.30 +0.28", "Zn16 -1.648 0.943 3.016 +1.34 +0.31"]}, "references": {"Sn_Ga(+1)": "One Sn lies on a 5-fold site of Ga, with 5 O at 1.97 to 2.12 Å."}, "primitive_cell_Å": ["6.6346 0.0248 0.0275", "-1.6479 2.8543 0.0000", "1.6985 0.9806 8.6074"], "supercell_matrix": [[-2, -3, 1], [0, 3, -1], [-1, -3, -1]], "nearest_image_Å": 13.2}, "run_times": ["r²SCAN relaxation in VASP, with core levels and a triplet's single point, 2 runs (168 atoms): 2,584 to 3,264 s each on 16 vCPUs (AMD EPYC).", "r²SCAN relaxation of the perfect cell in VASP, with core levels (168 atoms): 1,183 s on 16 vCPUs (AMD EPYC).", "r²SCAN single point in VASP, and its Bader charges in critic2, 3 runs (168 atoms): 760 to 1,367 s each on 16 vCPUs (AMD EPYC).", "r²SCAN single points without a core hole and with each, in VASP, from a semilocal warm-up, 4 runs (168 atoms): 1,573 to 4,280 s each on 16 vCPUs (AMD EPYC).", "HSE06 single point without a core hole, in VASP, from a semilocal warm-up, 3 runs (168 atoms): 2,584 to 3,777 s each on 16 vCPUs (AMD EPYC, Intel Xeon).", "HSE06 single point with a core hole, in VASP, from a semilocal warm-up, 10 runs (168 atoms): 2,707 to 3,961 s each on 16 vCPUs (AMD EPYC, Intel Xeon).", "PBEsol single points without a core hole and with each, in VASP, from a semilocal warm-up, 4 runs (168 atoms): 537 to 3,202 s each on 16 vCPUs (AMD EPYC, Intel Xeon).", "PBEsol single point without a core hole, in VASP, from a semilocal warm-up (168 atoms): 293 s on 16 vCPUs (AMD EPYC)."]}